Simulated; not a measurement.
{"formula": "Cs2UO4", "space_group": "I4/mmm", "property": "lattice thermal conductivity", "of": {"temperature_K": 300}, "method": {"name": "the phonons' Boltzmann equation with three-phonon, four-phonon and isotope scattering, and wave-like tunnelling between branches, on forces from r²SCAN", "program": "The DFT code, phono3py 4.13 and FourPhonon 1.3, with our own scripts for the force constants", "known_error": "In our test of r²SCAN near 300 K on 44 crystals that are bonded in three dimensions, it lay typically 13% above single crystals' measured values and 50% above polycrystals', and one in ten was off by a factor of 2."}, "notes": ["The crystal is taken as perfectly ordered, and any mixing of its elements on one kind of site, as in a solid solution, would usually lower the conductivity, and greatly if their masses differ widely.", "The conductivity is a mean over directions, for the perfect lattice as it is at 0 K, whether or not that survives to this temperature.", "The force constants were fitted to the forces in 98 randomly displaced supercells, with Born charges found by perturbation theory with r²SCAN.", "The strongest bonds set the cubic forces' share, which says little of a loosely held atom.", "The carriers' medians are weighted by the heat that each mode carries, and that of the free path needn't be the product of the other two. These medians follow whichever modes still carry the heat, so more scattering can raise them.", "The carriers' speed along a direction is only its part that way, and the figures that name no direction are of the mean.", "Branches are counted from the lowest at each wavevector.", "The phonons' mesh has 1,690 wavevectors, and a listed mode's share of the heat is that of all its equivalent wavevectors together. The modes nearest Γ also stand for the longer waves that the mesh misses, so their shares, and those of the lowest frequencies, depend on the mesh.", "Tunnelling between branches is in the conductivity, and is left out of the shares of the heat and of the medians.", "Wavevectors q are in the reciprocal axes of the conventional cell.", "The vibrations are calculated without spin–orbit coupling, which can shift them with such heavy atoms.", "The remaining notes are on the crystal's structure and ground state.", "Where empty 5f levels set the gap, that in r²SCAN can be far narrower than a hybrid functional's, and we haven't tested it against measurement.", "With spin–orbit coupling a gap in r²SCAN is usually too narrow, so it needn't be nearer the real one than the gap without."], "caution": "Some of these results are doubtful; see the notes after them.", "values": {"conductivity_W_per_m_K": 3.8, "conductivity_by_axis_W_per_m_K": {"a": 5.1, "b": 5.1, "c": 1.3}, "isotopically_pure_conductivity_W_per_m_K": 3.8, "conductivity_in_100_nm_grains_W_per_m_K": 3.1, "conductivity_by_axis_within_one_100_nm_grain_W_per_m_K": {"a": 4.2, "b": 4.2, "c": 0.96}, "frequency_below_which_heat_is_carried_in_100_nm_grains_cm-1": {"50%": 82, "90%": 371}, "percent_of_heat_by_the_lowest_three_branches_in_100_nm_grains": 46, "lattice_thermal_diffusivity_mm2_per_s": 2.2, "isochoric_heat_capacity_MJ_per_m3_K": 1.74, "heat_carriers": {"median_free_path_nm": 12, "median_speed_km_per_s": 2.1, "median_lifetime_ps": 7.2, "percent_of_heat_capacity_that_carries_half_the_heat": 4.5}, "heat_carriers_along_the_best_direction": {"median_speed_km_per_s": 1.8, "median_lifetime_ps": 6.9, "percent_of_heat_capacity_that_carries_half_the_heat": 2.7}, "heat_carriers_along_the_worst_direction": {"median_speed_km_per_s": 1.5, "median_lifetime_ps": 8.9, "percent_of_heat_capacity_that_carries_half_the_heat": 0.39}, "frequency_below_which_heat_is_carried_cm-1": {"50%": 55, "90%": 329}, "percent_of_heat_by_frequency_cm-1": {"0 to 100": 63, "100 to 200": 16, "200 to 300": 8, "300 to 400": 5, "400 to 500": 2, "500 to 600": 1, "600 to 700": 3, "over 700": 2}, "percent_of_heat_by_branch": {"1": 25, "2": 19, "3": 11, "4": 1, "5": 2, "6": 1, "7 to 21": 42}, "modes_that_carry_the_most_heat": [{"branch": 3, "at": "q = (1/13, 0, 1/5)", "equivalent_wavevectors": 8, "frequency_cm-1": 27, "speed_km_per_s": 3.9, "lifetime_ps": 20, "percent_of_heat": 1.9}, {"branch": 2, "at": "q = (1/13, 0, 1/5)", "equivalent_wavevectors": 8, "frequency_cm-1": 15, "speed_km_per_s": 2.3, "lifetime_ps": 43, "percent_of_heat": 1.3}, {"branch": 3, "at": "q = (1/13, 0, 0)", "equivalent_wavevectors": 4, "frequency_cm-1": 25, "speed_km_per_s": 4.1, "lifetime_ps": 19, "percent_of_heat": 1.2}, {"branch": 2, "at": "q = (1/13, 1/13, 1/5)", "equivalent_wavevectors": 8, "frequency_cm-1": 24, "speed_km_per_s": 2.5, "lifetime_ps": 36, "percent_of_heat": 1.2}, {"branch": 1, "at": "q = (1/13, 0, 0)", "equivalent_wavevectors": 4, "frequency_cm-1": 8, "speed_km_per_s": 1.4, "lifetime_ps": 150, "percent_of_heat": 1.2}, {"branch": 1, "at": "q = (1/13, 0, 1/5)", "equivalent_wavevectors": 8, "frequency_cm-1": 14, "speed_km_per_s": 2.0, "lifetime_ps": 44, "percent_of_heat": 1.1}, {"branch": 2, "at": "q = (1/13, 0, 0)", "equivalent_wavevectors": 4, "frequency_cm-1": 14, "speed_km_per_s": 2.4, "lifetime_ps": 44, "percent_of_heat": 0.9}, {"branch": 1, "at": "q = (1/13, 0, 2/5)", "equivalent_wavevectors": 8, "frequency_cm-1": 18, "speed_km_per_s": 2.0, "lifetime_ps": 49, "percent_of_heat": 0.9}], "heat_capacity_weighted_anharmonic_linewidth_percent_of_frequency": 2.6, "cubic_forces_at_classical_thermal_displacements_percent_of_harmonic": 18, "four_phonon_percent_of_heat_carrying_phonons_scattering": 11, "tunnelling_percent_of_conductivity": 4}, "structure": {"cell": {"a": 4.404, "c": 14.974}, "sites": [["Cs", "4e", 0, 0, 0.3445], ["U", "2a", 0, 0, 0], ["O", "4c", 0, 0.5, 0], ["O", "4e", 0, 0, 0.1284]], "relaxed_in": "r²SCAN", "starting_structure": "a calculated one from the Materials Project"}, "ground_state": {"method": "r²SCAN", "program": "dft", "energy_above_hull_meV_per_atom": 0, "magnetic_order": "none"}, "notes_on_the_results": {"notes": ["The conductivity would be 14% higher without four-phonon scattering, and 2% lower in the relaxation-time approximation.", "Our own correction for the longest sound waves, which phono3py's mesh samples poorly, gives 5% of the conductivity.", "The grains' walls are taken to scatter every phonon. The conductivity in grains includes 0.15 W/(m K) of tunnelling, which was calculated again with the walls' scattering added to the modes' widths. The values by axis within one grain include tunnelling.", "Tunnelling isn't calculated again for the mean values without four-phonon scattering and with one isotope of each element, but is held at 0.15 W/(m K).", "By the fitted force constants, the lowest optical mode at Γ is 68 cm⁻¹, moving the atoms mostly perpendicular to c, with 100% of its kinetic energy on Cs; and the lowest mode of the waves that double the cell, at the zone-boundary point q = (0, 0, 1), is 19 cm⁻¹, moving the atoms mostly perpendicular to c, with 47% of its kinetic energy on U, 41% on Cs and 12% on O. Under 40 cm⁻¹ the fit can be off by tens of cm⁻¹, and can hide a weak instability. A mode can be low because its atoms are heavy, so these shares needn't show which atom is held most loosely.", "A separate calculation of its harmonic spectrum, by frozen waves, found no imaginary mode at its own wavevectors."]}, "run_times": {"this_property": ["Drawing of randomly displaced supercells: 1 s on 4 vCPUs (Intel Xeon).", "r²SCAN single point, 100 runs: from 20 s (21 atoms, 2×2×2 k-mesh) to 82 s (35 atoms, 2×2×2 k-mesh) on 4 vCPUs (AMD EPYC), summing to 79 min.", "r²SCAN single point, 2 runs (35 atoms, 12 k-points): 25 to 26 s each on 16 vCPUs (AMD EPYC).", "r²SCAN DFPT permittivity and Born charges with their ground state (7 atoms, 100 k-points, 240-point k-mesh for the field's response in a reduced basis, 480-point k-mesh for the sum of the electric susceptibility): 3.5 min on 4 vCPUs (AMD EPYC).", "phono3py and FourPhonon, phonon Boltzmann transport with three-phonon scattering and randomly sampled four-phonon processes, after a fit of force constants to given forces (7 atoms, 1,690 three-phonon q-points): 3.9 min on 16 vCPUs (AMD EPYC).", "Together these used 6.8 vCPU-hours."]}}